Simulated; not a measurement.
{"material": "amorphous Fe₅₀Co₃₆B₁₄", "nominal_atomic_percent": {"B": 14.0, "Co": 36.0, "Fe": 50.0}, "how_its_cells_were_made": "The learned potential PET-OMat-S 1.0 cooled 4 melts of about 100 atoms (starting temperature 2600 to 2800 K) at 70 to 76 K/ps, with its pressure corrected to DFT's, to 45% of their starting temperature, and then to 300 K in a few ps. VASP, in r²SCAN at one k-point, with collinear spin from a ferromagnetic start, then relaxed each glass's atoms and volume at 0 K. So fast a quench leaves more disorder than a real glass has, and the composition may really crystallise or unmix.", "cell": "Number 4 of 4. One cell's values scatter about the glass's.", "atoms_in_the_cell": {"B": 14, "Co": 36, "Fe": 50}, "structure": {"method": "A learned potential's quench, relaxed in r²SCAN by VASP.", "cubic_cell_side_angstrom": 10.226, "positions_angstrom": {"B": [[5.86, 8.18, 6.41], [6.51, 10.12, 6.07], [0.9, 2.32, 6.22], [9.58, 1.85, 5.11], [5.27, 3.05, 5.62], [8.76, 5.05, 4.08], [3.66, 6.47, 2.65], [5.82, 3.63, 9.8], [1.2, 6.24, 6.66], [10.13, 8.16, 9.3], [0.52, 0.73, 1.21], [3.24, 6.74, 9.39], [0.35, 5.01, 1.35], [4.26, 1.42, 2.83]], "Co": [[3.7, 3.0, 4.13], [1.52, 7.49, 8.19], [7.52, 9.02, 2.2], [8.69, 1.02, 1.75], [1.19, 0.96, 7.88], [4.8, 5.2, 8.86], [7.4, 2.88, 0.88], [2.33, 4.11, 2.06], [2.66, 7.21, 5.79], [7.54, 7.06, 1.01], [9.64, 3.88, 5.58], [7.74, 8.55, 6.81], [9.61, 1.39, 9.72], [2.95, 1.57, 6.13], [0.2, 5.08, 7.87], [6.11, 5.03, 1.2], [9.02, 8.59, 4.19], [2.7, 5.36, 7.83], [6.51, 6.45, 7.4], [7.52, 0.57, 7.85], [7.57, 2.71, 8.79], [4.96, 9.63, 2.96], [5.51, 1.61, 9.58], [3.52, 8.83, 9.23], [1.32, 9.82, 9.79], [0.3, 6.24, 4.87], [8.52, 4.75, 1.8], [8.7, 0.11, 5.77], [1.66, 2.07, 10.19], [6.07, 3.84, 7.48], [5.72, 9.3, 0.53], [4.42, 9.32, 5.65], [3.39, 8.09, 3.73], [7.5, 0.38, 10.11], [7.86, 8.36, 9.33], [3.78, 5.68, 0.86]], "Fe": [[7.39, 5.26, 9.46], [0.11, 8.17, 6.28], [3.85, 3.22, 7.49], [4.22, 7.29, 7.5], [0.38, 4.55, 3.32], [1.65, 6.59, 2.31], [6.79, 4.69, 5.25], [4.72, 3.09, 1.58], [8.69, 2.91, 3.49], [8.24, 6.62, 5.47], [6.18, 1.08, 1.89], [5.27, 1.1, 4.68], [5.36, 1.35, 7.11], [9.65, 9.69, 8.06], [1.51, 7.56, 0.28], [0.02, 0.5, 3.35], [0.75, 0.29, 5.63], [9.61, 3.82, 9.7], [9.35, 2.09, 7.33], [5.64, 9.33, 8.24], [4.88, 4.99, 3.3], [5.52, 7.31, 2.28], [1.84, 4.22, 5.93], [2.81, 0.29, 4.09], [6.27, 3.03, 3.47], [9.51, 6.82, 2.63], [7.19, 6.14, 3.28], [7.58, 0.7, 3.88], [0.05, 2.81, 1.61], [2.47, 9.37, 7.01], [3.52, 3.35, 9.85], [4.37, 4.98, 6.01], [2.25, 1.71, 2.21], [1.76, 9.41, 2.02], [2.68, 5.47, 4.16], [9.63, 6.34, 10.23], [1.24, 2.53, 4.19], [1.68, 5.08, 10.0], [7.37, 2.29, 5.83], [5.23, 6.83, 4.95], [9.06, 6.93, 7.88], [8.27, 4.54, 7.3], [9.55, 9.12, 0.9], [3.8, 0.5, 0.86], [6.61, 8.73, 4.44], [5.52, 7.18, 9.8], [1.16, 8.46, 4.08], [1.51, 3.17, 8.14], [3.39, 0.97, 8.67], [3.61, 8.12, 1.22]]}}, "density": {"method": "The volume that VASP's r²SCAN gave after the learned potential's quench.", "known_error": "Against 31 measured amorphous metals it was 3% high on average, and its root-mean-square error in a change was 9%.", "g_per_cm3": 7.86}}